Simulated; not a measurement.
{"formula": "Sr2ScPt4Ge3", "space_group": "P-4m2", "property": "relaxed structure and formation energy", "method": {"name": "r²SCAN", "program": "our DFT code", "known_error": "On alloys and other crystals with few anions or none in our tests, it missed measured formation enthalpies by 0.05 eV per atom and volumes by 1.5% on average. Its competing phases and elements may have used any of our builds. Put on one zero, their energies agreed within 0.13 meV per atom in nine of ten, but about one magnetic run in fifty ended in another state."}, "notes": ["A learned potential took the relaxation's first steps, and DFT finished it. No distortion of lower symmetry was looked for, except any that an order of spins or orbitals brings, so the crystal may be unstable against one.", "The values with spin–orbit coupling rest on a further run, with no atom moved. All the others leave it out. In our tests on six compounds, our DFT code and VASP differed by 0.01 eV per atom on average in the coupling's effect on the formation energy.", "The hull is built from a list of measured and predicted phases of these elements, in the same method. Most of those were relaxed by a learned potential and then loosely by DFT, which in a few left the potential's cell as it was.", "In our tests the cohesive energies of 22 transition metals missed by 0.4 eV per atom on average, and a compound carries its elements' errors in proportion.", "The states at the Fermi level are averaged over about 0.1 eV.", "A label such as Pt1 counts that element's sites, in the structure's order.", "Our list of phases has no other structure of this formula, so none was compared."], "values": {"formation_energy_eV_per_atom": -0.946, "energy_above_hull_meV_per_atom": 74, "cohesive_energy_eV_per_atom": 5.14, "band_gap_eV": 0.0, "states_at_fermi_level_per_eV_per_atom": 0.43, "unenhanced_sommerfeld_coefficient_mJ_per_K2_per_mol_of_atoms": 1.0, "density_g_per_cm3": 10.01, "volume_Å3_per_atom": 20.22, "magnetic_order": "none", "formation_energy_with_spin_orbit_eV_per_atom": -0.925, "band_gap_with_spin_orbit_eV": 0.0, "states_at_fermi_level_with_spin_orbit_per_eV_per_atom": 0.45, "dimensions_of_bonding": 3, "is_polar": false, "nearest_neighbours_Å": {"Pt–Ge": 2.5, "Sc–Pt": 2.67, "Sr–Ge": 3.31}, "neighbours": {"Sr": "6 Ge (4 at 3.31 and 2 at 3.55 Å), 8 Pt (4 at 3.31 and 4 at 3.36 Å) and 2 Sc at 3.55 Å [1 more Ge at 3.90 Å]", "Sc": "4 Pt at 2.67 Å, 4 Ge at 3.07 Å and 4 Sr at 3.55 Å [distorted cuboctahedron]", "Pt1 and Pt2": "4 Ge at 2.54 Å, 4 Pt at 3.07 Å and 4 Sr at 3.36 Å", "Pt3": "3 Ge (1 at 2.50 and 2 at 2.67 Å), 2 Sc at 2.67 Å and 4 Sr at 3.31 Å", "Ge1": "4 Pt at 2.67 Å, 4 Sc at 3.07 Å and 4 Sr at 3.55 Å [distorted cuboctahedron]", "Ge2": "5 Pt (1 at 2.50 and 4 at 2.54 Å) and 4 Sr at 3.31 Å [1 more Sr at 3.90 Å]"}, "lowest_mixture_of_other_formulas": [{"formula": "SrPtGe", "space_group": "P2_13", "share_of_atoms": 0.5, "formation_energy_eV_per_atom": -0.996, "structure_is_from": "the Materials Project"}, {"formula": "ScPtGe", "space_group": "Pnma", "share_of_atoms": 0.2, "formation_energy_eV_per_atom": -1.149, "structure_is_from": "the Materials Project"}, {"formula": "SrPt2Ge2", "space_group": "P2_1/c", "share_of_atoms": 0.167, "formation_energy_eV_per_atom": -0.858, "structure_is_by_analogy": true}, {"formula": "ScPt3", "space_group": "Pm-3m", "share_of_atoms": 0.133, "formation_energy_eV_per_atom": -1.119, "structure_is_from": "the Materials Project"}], "energy_above_that_mixture_meV_per_atom": 74}, "structure": {"cell": {"a": 4.335, "c": 10.758}, "sites": [["Sr", "2g", 0, 0.5, 0.2614], ["Sc", "1a", 0, 0, 0], ["Pt", "1c", 0.5, 0.5, 0.5], ["Pt", "1d", 0, 0, 0.5], ["Pt", "2g", 0, 0.5, 0.8555], ["Ge", "1b", 0.5, 0.5, 0], ["Ge", "2g", 0, 0.5, 0.6235]], "relaxed_in": "r²SCAN", "before_relaxation": {"source": "a calculated one from the Alexandria database", "space_group": "P-4m2", "cell": {"a": 4.367, "c": 10.848}, "sites": [["Sr", "2g", 0, 0.5, 0.2615], ["Sc", "1a", 0, 0, 0], ["Pt", "1c", 0.5, 0.5, 0.5], ["Pt", "1d", 0, 0, 0.5], ["Pt", "2g", 0, 0.5, 0.8559], ["Ge", "1b", 0.5, 0.5, 0], ["Ge", "2g", 0, 0.5, 0.6236]]}}, "notes_on_the_results": {"notes": ["The formation energy is relative to fcc Sr (ferromagnetic in r²SCAN, unlike the real metal; the moments lower that metal by about 8 meV per Sr atom), hcp Sc (ferromagnetic in r²SCAN, unlike the real metal; the moments lower that metal by about 40 meV per Sc atom), fcc Pt and diamond Ge.", "No lower state came from starting with parallel or opposed spins."]}, "run_times": {"relaxation_and_ground_state": ["The learned potential PET-MAD, first guess at the structure, which DFT may not use (10 atoms): 14 s on 4 vCPUs (AMD EPYC).", "Our DFT code, r²SCAN single point, 9 runs (10 atoms): from 13 s (192 k-points, light settings) to 26 s (192 k-points, spin-polarised, light settings) on 4 vCPUs (AMD EPYC), summing to 2.9 min.", "Our DFT code, r²SCAN single point, 3 runs (20 atoms, spin-polarised, light settings): from 21 s (98 k-points) to 31 s (128 k-points) on 16 vCPUs (AMD EPYC), summing to 75 s.", "Our DFT code, r²SCAN relaxation (10 atoms, 196 k-points, 5 steps): 14 s on 16 vCPUs (AMD EPYC).", "Our DFT code, r²SCAN single point with band energies (10 atoms, 256 k-points, bands at 121 k-points): 16 s on 16 vCPUs (AMD EPYC).", "Our DFT code, r²SCAN single point with density of states (10 atoms, 147 k-points, 1,176-point k-mesh for the density of states): 14 s on 16 vCPUs (AMD EPYC).", "Our DFT code, r²SCAN+SOC single point with density of states (10 atoms, 147 k-points, 1,176-point k-mesh for the density of states): 41 s on 16 vCPUs (AMD EPYC).", "Together these used 55 vCPU-minutes."]}}